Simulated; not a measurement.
{"formula": "CaZnGaAl2", "space_group": "I4mm", "property": "plasma frequency and Fermi velocity", "method": {"name": "r²SCAN", "program": "The DFT code and BoltzTraP2 26.3.1", "known_error": "In our tests on 28 metals, its plasma frequencies missed the measured ones by 13% in the median and were mostly too high, most of all in the magnets Fe and FeSn, at 1.7 and 2.6 times the measured."}, "notes": ["BoltzTraP2 interpolated the bands from 525 irreducible k-points. The sums over the Fermi surface are at 300 K, without spin–orbit coupling. The plasma frequency is Drude's, unscreened. All electrons are taken to have one mean free path λ, which isn't calculated. Correlations that make electrons heavier are left out."], "structure": {"cell": {"a": 4.128, "c": 11.249}, "sites": [["Ca", "2a", 0, 0, 0], ["Zn", "2a", 0, 0, 0.3884], ["Ga", "2a", 0, 0, 0.6073], ["Al", "4b", 0, 0.5, 0.2511]], "relaxed_in": "r²SCAN", "starting_structure": "a calculated one from the Open Quantum Materials Database"}, "values": {"plasma_frequency_eV": 4.94, "rms_fermi_velocity_1e5_m_per_s": 9.9, "resistivity_times_mean_free_path_1e-16_ohm_m2": 20.6, "lowest_plasma_frequency_eV": 2.68, "highest_plasma_frequency_eV": 5.75, "resistivity_times_mean_free_path_along_best_axis_1e-16_ohm_m2": 15.4, "resistivity_times_mean_free_path_along_worst_axis_1e-16_ohm_m2": 64.4}, "ground_state": {"method": "r²SCAN", "program": "dft", "energy_above_hull_meV_per_atom": 0, "magnetic_order": "none"}, "notes_on_the_results": {"notes": ["The plasma frequency is 5.75 eV in the ab plane and 2.68 along c, with a root mean square of 4.94. On their own k-mesh, these sums have 0.18 states per eV and atom at the Fermi level.", "The resistivity times λ is 15.4 × 10⁻¹⁶ Ω m² in the ab plane and 64.4 along c, with a harmonic mean of 20.6."]}, "run_times": {"this_property": ["r²SCAN single point with band energies, 4 runs (5 atoms, 512 k-points): from 14 s (bands at 89 k-points) to 26 s (bands at 320 k-points) on 4 vCPUs (AMD EPYC), summing to 85 s.", "r²SCAN single point with band energies (5 atoms, 512 k-points, bands at 525 k-points): 13 s on 16 vCPUs (AMD EPYC).", "BoltzTraP2, band interpolation and Boltzmann transport, 3 runs (5 atoms, 3 bands): from 8 s (89 irreducible k-points) to 9 s (187 irreducible k-points) on 4 vCPUs, summing to 25 s.", "Together these used 11 vCPU-minutes."]}}